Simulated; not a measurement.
{"formula": "Ba2InSbP", "space_group": "P2_1/m", "property": "phonon spectrum", "method": {"name": "harmonic phonons by finite displacements in r²SCAN+rVV10", "program": "Our DFT code for the forces and phonopy 4.13 for the interpolation, with our own scripts for the force constants and sums", "known_error": "In our tests of r²SCAN, 11 of 136 crystals with a measured structure had an imaginary mode, and in 7 crystals whose lowest mode was at 20i to 73i cm⁻¹, VASP's lay within 9 cm⁻¹ of it."}, "notes": ["The force constants are from frozen waves at 8 distinct wavevectors, on a superlattice that is at least 9 Å across.", "The electrons are smeared by 0.15 eV, which weakens any anomaly that comes from the Fermi surface.", "The zone's boundary is listed only where a wave doubles the cell.", "In a metal an imaginary mode can depend on the functional: in our test on a compound without moments, one of about 70i cm⁻¹ in r²SCAN was a real 75 in PBEsol.", "The k-points can move a metal's low modes far: in our tests a denser mesh raised one by half in one metal, and made a large imaginary one real in another.", "The dispersion's lines are in the reciprocal axes of the conventional cell, and run from Γ up to the wave that doubles the primitive cell. A point with * is interpolated, which is least sure for the lowest branches, and can make a real mode imaginary. On a superlattice under 10 Å across, a low mode with * can be off by half or more, as one was in our test of HfVGe.", "A negative frequency is an imaginary one.", "Wavevectors q are in the reciprocal axes of the conventional cell.", "The values leave out spin–orbit coupling."], "caution": "Some of these results are doubtful; see the notes after them.", "structure": {"cell": {"a": 7.923, "b": 4.623, "c": 10.409, "beta": 107.66}, "sites": [["Ba", "2e", 0.2008, 0.25, 0.393], ["Ba", "2e", 0.2273, 0.25, 0.9773], ["In", "2e", 0.5081, 0.25, 0.7709], ["Sb", "2e", 0.7056, 0.25, 0.3165], ["P", "2e", 0.8341, 0.25, 0.8181]], "relaxed_in": "r²SCAN+rVV10", "starting_structure": "a calculated one from the Alexandria database"}, "values": {"has_imaginary_modes": true, "most_imaginary_frequency_cm-1": -59, "most_imaginary_at": "q = (1/2, 1/2, 1/2)", "highest_frequency_cm-1": 328, "optical_frequencies_at_gamma_cm-1": [34, 40, 42, 46, 48, 57, 57, 61, 68, 72, 74, 75, 76, 87, 90, 106, 112, 149, 149, 157, 157, 187, 189, 200, 200, 319, 328], "frequencies_at_zone_boundary_cm-1": {"q = (1/2, 1/2, 1/2)": [-59, -59, 27, 27, 46, 46, 60, 60, 64, 64, 76, 76, 80, 80, 88, 88, 91, 91, 101, 101, 141, 141, 146, 146, 180, 180, 209, 209, 314, 314], "q = (1/2, 1/2, 0)": [-58, -58, 27, 27, 50, 50, 59, 59, 62, 62, 75, 75, 81, 81, 84, 84, 88, 88, 104, 104, 141, 141, 146, 146, 180, 180, 209, 209, 313, 313], "q = (0, 1/2, 0)": [-53, -53, 46, 46, 49, 49, 53, 53, 55, 55, 72, 72, 81, 81, 87, 87, 90, 90, 106, 106, 144, 144, 146, 146, 179, 179, 212, 212, 320, 320], "q = (0, 1/2, 1/2)": [-53, -53, 47, 47, 48, 48, 53, 53, 60, 60, 68, 68, 79, 79, 85, 85, 91, 91, 107, 107, 143, 143, 146, 146, 179, 179, 212, 212, 320, 320], "q = (1/2, 0, 0)": [2, 12, 27, 32, 36, 37, 51, 51, 54, 61, 67, 69, 74, 74, 74, 75, 86, 89, 100, 110, 141, 145, 157, 157, 188, 188, 197, 199, 319, 327], "q = (1/2, 0, 1/2)": [4, 17, 21, 30, 41, 42, 54, 55, 57, 60, 60, 67, 73, 73, 76, 81, 86, 86, 100, 110, 141, 142, 157, 157, 187, 189, 198, 200, 318, 328], "q = (0, 0, 1/2)": [20, 20, 32, 33, 36, 43, 48, 49, 55, 57, 58, 59, 68, 72, 75, 76, 89, 91, 104, 112, 146, 152, 157, 157, 188, 188, 198, 204, 319, 328]}, "dispersion_cm-1": {"(ζ, 0, 0)": {"ζ = 0": [0, 0, 0, 34, 40, 42, 46, 48, 57, 57, 61, 68, 71, 74, 75, 76, 87, 90, 106, 112, 149, 149, 157, 157, 187, 189, 200, 200, 319, 328], "ζ = 1/4*": [15, 17, 23, 31, 34, 39, 44, 48, 56, 60, 66, 67, 73, 74, 75, 76, 86, 90, 103, 111, 144, 149, 157, 157, 187, 189, 198, 200, 319, 328], "ζ = 1/2": [2, 12, 27, 32, 36, 37, 51, 51, 54, 61, 67, 69, 74, 74, 74, 75, 86, 89, 100, 110, 141, 145, 157, 157, 188, 188, 197, 199, 319, 327]}, "(0, ζ, 0)": {"ζ = 0": [0, 0, 0, 34, 40, 42, 46, 48, 57, 57, 61, 68, 71, 74, 75, 76, 87, 90, 106, 112, 149, 149, 157, 157, 187, 189, 200, 200, 319, 328], "ζ = 1/4*": [-28, 19, 25, 41, 44, 50, 50, 51, 54, 59, 60, 67, 79, 79, 83, 84, 86, 92, 101, 106, 144, 144, 154, 154, 189, 189, 200, 201, 318, 325], "ζ = 11/24*": [-53, -51, 45, 47, 48, 50, 52, 52, 55, 56, 69, 73, 80, 82, 86, 87, 89, 91, 106, 106, 143, 144, 147, 147, 179, 180, 211, 211, 319, 320], "ζ = 1/2": [-53, -53, 46, 46, 49, 49, 53, 53, 55, 55, 72, 72, 81, 81, 87, 87, 90, 90, 106, 106, 144, 144, 146, 146, 179, 179, 212, 212, 320, 320]}, "(0, 0, ζ)": {"ζ = 0": [0, 0, 0, 34, 40, 42, 46, 48, 57, 57, 61, 68, 71, 74, 75, 76, 87, 90, 106, 112, 149, 149, 157, 157, 187, 189, 200, 200, 319, 328], "ζ = 1/4*": [12, 13, 24, 35, 37, 39, 48, 49, 55, 58, 59, 68, 69, 72, 75, 76, 88, 91, 104, 113, 147, 151, 157, 157, 188, 189, 199, 203, 319, 328], "ζ = 1/2": [20, 20, 32, 33, 36, 43, 48, 49, 55, 57, 58, 59, 68, 72, 75, 76, 89, 91, 104, 112, 146, 152, 157, 157, 188, 188, 198, 204, 319, 328]}}, "density_of_states": {"bin_width_cm-1": 20, "percent_of_modes": [2, 8, 16, 16, 15, 5, 2, 12, 0, 9, 4, 0, 0, 0, 0, 4, 2], "percent_imaginary": 4.6}, "mean_frequency_cm-1": null, "zero_point_energy_meV_per_atom": null, "vibrational_entropy_J_per_K_mol_atoms": null, "isochoric_heat_capacity_J_per_K_mol_atoms": null}, "ground_state": {"method": "r²SCAN+rVV10", "program": "our DFT code", "energy_above_hull_meV_per_atom": 100, "magnetic_order": "none"}, "notes_on_the_results": {"notes": ["The imaginary modes weren't calculated again with more k-points, although too few can make one where the bands are steep.", "There are imaginary modes at 4 of the 8 wavevectors that were calculated. The lowest calculated mode is 59i cm⁻¹ at q = (1/2, 1/2, 1/2). It has 83% of its kinetic energy on In and 10% on Ba, and moves the atoms mostly along c. In moves furthest. So the crystal, as calculated, would distort at 0 K, unless zero-point motion prevents it. Heat can make such a structure stable, which harmonic phonons can't show.", "The sums over the modes don't count as values, since they need every mode to be real. With every imaginary mode, which is 4.6% of all, taken as a real one of the same size, the sums over the zone give a mean frequency of 110 cm⁻¹, a zero-point energy of 20.4 meV per atom, and at 298 K an entropy of 47.1 and a heat capacity of 24.1 J/(K·mol of atoms). The lowest gap in the spectrum runs from 113 to 135 cm⁻¹.", "The remaining notes are on the crystal's structure and ground state.", "Started from a learned potential's guess instead, DFT relaxes the crystal into another form, with space group P2_1/m and 35.57 Å³ per atom, which is 21 meV per atom lower, and which the energy above the hull doesn't count."]}, "run_times": {"this_property": ["Our DFT code, r²SCAN+rVV10 single point, 83 runs: from 18 s to 2.3 min (both of those: 10 atoms, 192 k-points) on 16 vCPUs, summing to 77 min.", "phonopy, phonon spectrum and thermal properties from given force constants (10 atoms): 2 s on 4 vCPUs (AMD EPYC).", "phonopy, phonon density of states from given force constants (10 atoms): 1 s on 4 vCPUs (AMD EPYC).", "phonopy, phonon dispersion from given force constants (10 atoms): 2 s on 4 vCPUs (AMD EPYC).", "Together these used 20 vCPU-hours."]}}